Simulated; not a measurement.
{"material": "amorphous Si₇₀P₁₆Ge₁₄ oxide", "family": "silicate glasses and oxynitrides", "design": {"base": "Si", "second": "Ge", "second_percent": 14, "third": "P", "third_percent": 16, "fourth": null, "fourth_percent": 0, "nitrogen": 0}, "nominal_atomic_percent": {"Ge": 4.55, "O": 67.53, "P": 5.19, "Si": 22.73}, "method": "One cell of this glass, which learned potentials quenched from the melt and DFT then relaxed. One cell's values scatter about the glass's. Springs kept the hot anions from pairing. So fast a quench leaves more disorder than a real glass has, and the composition may really crystallise or unmix. VASP then calculated the cells in r²SCAN+rVV10 at one k-point, without spin. A cell counts as relaxed if no force is over 0.15 eV/Å. A learned potential proposes how the ions follow a strain or a field, and directions in which it slides are pinned. That can leave one cell's modulus a fifth too high. The moduli are Voigt's averages, an upper bound. Neighbours are counted within 1.32 times the cation's usual distance to its three nearest anions, and their means are over the cations. The mean bond length averages each kind of bond's median. The formation energy is from the elements' crystals and molecules, whose runs had their own cutoff and k-meshes, with no correction. The electrons' responses are plain r²SCAN's. The spectrum is of independent electrons on a finer mesh, with the empty bands raised by HSE06's shift. Tauc's line is fitted where α is 30,000 to 100,000 per cm, and no gap is given where it ends well below the cells' lowest transitions. The index is at 633 nm, from ε∞ in a finite field, with that spectrum's dispersion.", "check_against_measurements": {"summary": "Against measurements on dense films and bulk glasses of oxides and oxynitrides, this method's mean error, and its root-mean-square error in a change, were: density 1% low and 5% (45 cases); Young's modulus 18% low and 21% (29 cases); index 1% high and 3% (34 cases); dielectric constant κ 3% low and 37% (76 cases); Tauc gap 13% low and 23% (31 cases, and 1 with no value). Over amorphous materials of all sorts, they were 1% high and 2% for 50 bond lengths, and 1% high and 13% for 53 coordination numbers. No formation energy or thermal conductivity was compared.", "properties": {"density": {"bar": "met", "least_change_taken_as_resolved": "12%"}, "Young's modulus": {"bar": "missed, with an error in a change of 21% (23% among films), against a bar of 11% and 64% for predicting no change", "least_change_taken_as_resolved": "26%"}, "refractive index": {"bar": "missed, with an error in a change of 4.1% among films, against a bar of 3.5% and 19% for predicting no change", "least_change_taken_as_resolved": "7%"}, "dielectric constant κ": {"bar": "missed, with an error in a change of 37% (45% among films), against a bar of 15% and 90% for predicting no change", "least_change_taken_as_resolved": "57%"}, "Tauc gap": {"bar": "missed, with an error in a change of 23%, against a bar of 9% and 39% for predicting no change", "least_change_taken_as_resolved": "26%"}, "mean bond length": {"bar": "missed, with an error in a change of 2.7% among films, against a bar of 2% and 22% for predicting no change", "least_change_taken_as_resolved": "4%"}, "mean coordination number": {"bar": "missed, with an error in a change of 13% (15% among films), against a bar of 10% and 69% for predicting no change", "least_change_taken_as_resolved": "17%"}}}, "atoms_in_the_cell": {"Ge": 4, "O": 67, "P": 6, "Si": 22}, "density_g_per_cm3": 2.546, "youngs_modulus_gpa": 63.18, "mean_coordination": 4.062, "mean_bond_length_angstrom": 1.621, "formation_energy_ev_per_atom": -2.648, "static_dielectric_constant": 4.412, "refractive_index": 1.509, "bulk_modulus_gpa": 40.661, "shear_modulus_gpa": 25.455, "electronic_dielectric_constant": 2.251, "hse06_gap_between_levels_at_gamma_ev": 5.939, "failures": [], "structure_from_the_learned_potential": {"cubic_cell_side_angstrom": 11.223, "positions_angstrom": {"Ge": [[6.045, 5.573, 6.524], [3.707, 3.539, 6.456], [4.415, 3.379, 3.398], [9.646, 4.062, 9.966]], "O": [[7.472, 8.485, 3.72], [9.974, 3.121, 0.237], [10.813, 9.258, 0.704], [9.708, 6.441, 8.191], [7.807, 5.982, 3.503], [8.425, 10.153, 1.088], [1.242, 9.23, 3.034], [3.619, 11.04, 3.118], [4.352, 2.723, 5.043], [7.237, 0.761, 11.005], [1.76, 6.228, 9.393], [6.473, 6.247, 0.151], [1.844, 6.744, 2.963], [2.773, 1.104, 9.88], [5.988, 6.773, 5.242], [2.153, 0.623, 1.069], [9.42, 4.168, 6.463], [3.263, 10.222, 5.505], [8.229, 5.026, 10.327], [5.295, 8.235, 0.878], [3.151, 4.55, 3.366], [6.073, 9.814, 10.124], [8.373, 1.633, 1.632], [9.144, 2.829, 8.845], [7.544, 11.125, 8.441], [10.556, 0.081, 4.941], [1.882, 1.875, 3.279], [6.051, 3.75, 10.964], [5.321, 0.947, 9.188], [3.723, 10.127, 11.141], [8.234, 8.592, 7.976], [1.789, 0.934, 6.088], [1.864, 7.817, 0.266], [8.409, 3.513, 3.94], [3.83, 2.545, 7.868], [7.031, 6.223, 7.81], [9.47, 10.09, 9.825], [0.075, 2.741, 4.772], [6.789, 4.096, 5.928], [5.644, 10.026, 4.594], [1.66, 7.849, 5.132], [5.974, 4.017, 3.176], [8.284, 10.182, 5.402], [3.353, 11.132, 7.735], [5.829, 10.725, 1.387], [11.089, 7.862, 9.789], [11.031, 4.984, 9.598], [10.282, 0.642, 0.314], [4.17, 2.153, 2.18], [8.493, 7.063, 5.825], [7.831, 4.506, 1.436], [1.32, 10.138, 10.293], [3.579, 8.451, 3.678], [8.485, 2.012, 6.306], [4.627, 6.062, 1.905], [10.484, 8.892, 5.739], [10.683, 2.043, 2.312], [1.376, 9.783, 6.982], [0.742, 4.292, 2.683], [9.788, 10.648, 7.286], [11.114, 2.214, 7.296], [4.399, 5.087, 6.857], [2.165, 5.282, 0.776], [7.449, 0.002, 3.113], [0.672, 7.205, 7.39], [1.972, 3.59, 6.273], [4.059, 6.569, 10.694]], "P": [[9.769, 1.868, 1.097], [9.808, 10.343, 5.741], [7.05, 4.747, 0.086], [2.008, 8.137, 3.616], [5.049, 6.72, 0.675], [2.404, 10.844, 6.576]], "Si": [[6.576, 0.097, 9.711], [0.687, 8.727, 10.862], [7.378, 0.165, 1.412], [0.93, 2.374, 6.083], [0.696, 8.365, 6.331], [9.714, 10.294, 0.175], [5.231, 9.736, 0.274], [2.962, 1.077, 2.38], [8.431, 7.054, 7.472], [4.118, 9.934, 4.137], [7.45, 7.12, 4.578], [9.588, 2.746, 7.3], [0.557, 2.791, 3.241], [2.059, 5.23, 2.39], [0.094, 6.53, 8.843], [2.467, 11.097, 10.898], [8.739, 10.048, 8.401], [2.401, 6.415, 10.836], [7.475, 4.494, 3.026], [8.23, 3.469, 5.55], [3.847, 1.195, 8.691], [7.219, 10.033, 4.132]]}}, "structure_relaxed_by_dft": {"cubic_cell_side_angstrom": 11.221, "positions_angstrom": {"Ge": [[6.04, 5.583, 6.516], [3.692, 3.539, 6.443], [4.419, 3.37, 3.389], [9.629, 4.054, 9.962]], "O": [[7.474, 8.493, 3.712], [9.968, 3.112, 0.231], [10.82, 9.251, 0.711], [9.703, 6.439, 8.186], [7.802, 5.981, 3.498], [8.423, 10.158, 1.081], [1.262, 9.232, 3.035], [3.623, 11.044, 3.124], [4.347, 2.713, 5.036], [7.219, 0.776, 11.009], [1.756, 6.211, 9.393], [6.467, 6.236, 0.159], [1.858, 6.751, 2.968], [2.767, 1.115, 9.89], [5.982, 6.787, 5.231], [2.144, 0.606, 1.078], [9.421, 4.162, 6.471], [3.274, 10.241, 5.512], [8.203, 5.009, 10.316], [5.288, 8.228, 0.854], [3.161, 4.55, 3.367], [6.088, 9.817, 10.12], [8.381, 1.637, 1.626], [9.121, 2.815, 8.848], [7.559, 11.14, 8.446], [10.572, 0.085, 4.953], [1.883, 1.88, 3.284], [6.032, 3.747, 10.98], [5.313, 0.938, 9.174], [3.728, 10.131, 11.127], [8.24, 8.602, 7.972], [1.788, 0.933, 6.091], [1.873, 7.81, 0.263], [8.426, 3.513, 3.935], [3.818, 2.546, 7.859], [7.024, 6.234, 7.81], [9.486, 10.091, 9.827], [0.056, 2.727, 4.773], [6.792, 4.113, 5.909], [5.652, 10.034, 4.604], [1.663, 7.848, 5.129], [5.983, 3.997, 3.162], [8.301, 10.183, 5.394], [3.328, 11.134, 7.75], [5.831, 10.712, 1.39], [11.085, 7.852, 9.796], [11.013, 4.979, 9.596], [10.287, 0.641, 0.319], [4.165, 2.149, 2.162], [8.486, 7.065, 5.822], [7.833, 4.505, 1.427], [1.321, 10.132, 10.287], [3.588, 8.451, 3.693], [8.472, 2.006, 6.302], [4.635, 6.074, 1.919], [10.483, 8.894, 5.737], [10.69, 2.052, 2.301], [1.379, 9.781, 6.964], [0.743, 4.299, 2.702], [9.796, 10.648, 7.284], [11.104, 2.2, 7.305], [4.392, 5.09, 6.842], [2.17, 5.278, 0.786], [7.447, 0.014, 3.111], [0.669, 7.204, 7.391], [1.955, 3.588, 6.265], [4.063, 6.547, 10.698]], "P": [[9.775, 1.867, 1.097], [9.818, 10.347, 5.743], [7.039, 4.739, 0.09], [2.021, 8.139, 3.62], [5.047, 6.716, 0.679], [2.404, 10.847, 6.576]], "Si": [[6.575, 0.109, 9.705], [0.692, 8.722, 10.862], [7.375, 0.171, 1.41], [0.915, 2.364, 6.084], [0.698, 8.359, 6.326], [9.722, 10.288, 0.181], [5.233, 9.733, 0.267], [2.956, 1.075, 2.382], [8.427, 7.059, 7.471], [4.124, 9.94, 4.145], [7.448, 7.124, 4.568], [9.576, 2.731, 7.304], [0.552, 2.793, 3.249], [2.062, 5.233, 2.401], [0.09, 6.523, 8.844], [2.464, 11.096, 10.898], [8.749, 10.056, 8.405], [2.403, 6.4, 10.835], [7.482, 4.487, 3.02], [8.231, 3.468, 5.547], [3.836, 1.205, 8.695], [7.227, 10.041, 4.132]]}}, "run_times": ["melt and quench on the learned potential PET-MAD-S 1.6 (with VASP's single points, to correct its pressure), 6 runs (98 to 102 atoms): 4,239 to 5,712 s each on 4 vCPUs (AMD EPYC).", "r²SCAN+rVV10 relaxation in VASP, 6 runs (98 to 102 atoms): 316 to 818 s each on 16 vCPUs (AMD EPYC, Intel Xeon).", "r²SCAN response to a field in VASP, 4 runs (98 to 102 atoms): 970 to 2,002 s each on 16 vCPUs (AMD EPYC).", "r²SCAN response to a field in VASP (again, by damped steps, as the Born charges had missed their sum rule), 4 runs (98 to 102 atoms): 1,234 to 1,799 s each on 16 vCPUs (AMD EPYC).", "r²SCAN+rVV10 force constants in VASP, 4 runs (98 to 102 atoms): 503 to 1,126 s each on 16 vCPUs (AMD EPYC, Intel Xeon).", "r²SCAN+rVV10 elastic constants in VASP, 6 runs (98 to 102 atoms): 847 to 2,669 s each on 16 vCPUs (AMD EPYC, Intel Xeon).", "HSE06 levels in VASP, 4 runs (98 to 102 atoms): 104 to 223 s each on 16 vCPUs (AMD EPYC, Intel Xeon).", "r²SCAN optical spectrum in VASP, 4 runs (98 to 102 atoms): 386 to 437 s each on 16 vCPUs (AMD EPYC)."]}